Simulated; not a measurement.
{"formula": "SbTe", "space_group": "P-3m1", "property": "relaxed structure and formation energy", "method": {"name": "r²SCAN+rVV10", "program": "dft", "known_error": "On layered crystals in our tests, it missed measured formation enthalpies by 0.08 eV per atom and volumes by 1.9% on average. Its competing phases and elements may have used any of our builds. Put on one zero, their energies agreed within 0.13 meV per atom in nine of ten, but about one magnetic run in fifty ended in another state."}, "notes": ["A learned potential took the relaxation's first steps, and DFT finished it. No distortion of lower symmetry was looked for, except any that an order of spins or orbitals brings, so the crystal may be unstable against one.", "The values with spin–orbit coupling rest on a further run, with no atom moved. All the others leave it out.", "The hull is built from a list of measured and predicted phases of these elements, in the same method. Most of those were relaxed by a learned potential and then loosely by DFT, which in a few left the potential's cell as it was.", "A label such as Sb1 counts that element's sites, in the structure's order.", "The formation energy is relative to rhombohedral Sb and trigonal Te."], "caution": "Some of these results are doubtful; see the notes after them.", "structure": {"cell": {"a": 4.296, "c": 24.32}, "sites": [["Sb", "2c", 0, 0, 0.1301], ["Sb", "2d", "1/3", "2/3", 0.2919], ["Sb", "2d", "1/3", "2/3", 0.5315], ["Te", "2c", 0, 0, 0.3619], ["Te", "2d", "1/3", "2/3", 0.0607], ["Te", "2d", "1/3", "2/3", 0.7888]], "relaxed_in": "r²SCAN+rVV10", "before_relaxation": {"source": "a calculated one from the Materials Project", "space_group": "P-3m1", "cell": {"a": 4.312, "c": 24.902}, "sites": [["Sb", "2c", 0, 0, 0.1324], ["Sb", "2d", "1/3", "2/3", 0.2914], ["Sb", "2d", "1/3", "2/3", 0.5309], ["Te", "2c", 0, 0, 0.3597], ["Te", "2d", "1/3", "2/3", 0.0648], ["Te", "2d", "1/3", "2/3", 0.7876]]}}, "values": {"formation_energy_eV_per_atom": -0.106, "energy_above_hull_meV_per_atom": 2, "cohesive_energy_eV_per_atom": 2.76, "band_gap_eV": 0.0, "states_at_fermi_level_per_eV_per_atom": 0.018, "unenhanced_sommerfeld_coefficient_mJ_per_K2_per_mol_of_atoms": 0.04, "density_g_per_cm3": 6.39, "volume_Å3_per_atom": 32.4, "magnetic_order": "none", "formation_energy_with_spin_orbit_eV_per_atom": -0.1, "band_gap_with_spin_orbit_eV": 0.0, "states_at_fermi_level_with_spin_orbit_per_eV_per_atom": 0.04, "dimensions_of_bonding": 2, "is_polar": false, "nearest_neighbours_Å": {"Sb–Sb": 2.92, "Sb–Te": 3.0}, "neighbours": {"Sb1": "6 Te (3 at 3.00 and 3 at 3.17 Å) [SbTe₆ octahedron, angles 85 to 92°]", "Sb2": "6 Te (3 at 3.01 and 3 at 3.16 Å) [SbTe₆ octahedron, angles 86 to 92°]", "Sb3": "3 Sb at 2.92 Å and 3 Te at 3.59 Å", "Te1": "6 Sb (3 at 3.01 and 3 at 3.59 Å)", "Te2": "3 Sb at 3.00 Å", "Te3": "6 Sb (3 at 3.16 and 3 at 3.17 Å)"}, "lowest_mixture_of_other_formulas": [{"formula": "Sb8Te9", "space_group": "R-3m", "share_of_atoms": 0.944, "formation_energy_eV_per_atom": -0.115}, {"formula": "Sb", "share_of_atoms": 0.056}], "energy_above_that_mixture_meV_per_atom": 2}, "notes_on_the_results": {"notes": ["The states at the Fermi level are averaged over about 0.1 eV. The mesh of k-points doesn't resolve so few, so they and the Sommerfeld coefficient are only rough.", "Through its 6 Te, Sb1 shares edges with 9 Sb, and corners with 3 Sb (Sb–Te–Sb 180°). Through its 6 Te, Sb2 shares edges with 12 Sb, and corners with 6 Sb (Sb–Te–Sb 168 to 180°). Through its 3 Te, Sb3 shares edges with 3 Sb, and corners with 9 Sb (Sb–Te–Sb 74 to 168°).", "The strongest bonds, judged by their lengths, form layers, and the shortest contact between those is Sb–Te at 3.59 Å.", "Learned potentials relaxed some other structures of this formula and put them higher, and DFT didn't calculate them, so one may still be lower.", "No moments survive from a start with parallel spins.", "Any gap is under 0.05 eV, as the valence and conduction bands touch or nearly do. They are at most 0.02 eV apart.", "With spin–orbit coupling it has no gap, as the valence and conduction bands overlap by at least 0.03 eV.", "Its bands, in r²SCAN+rVV10, touch or overlap only slightly, and that functional can close a real gap."]}, "run_times": {"relaxation_and_ground_state": ["r²SCAN+rVV10 single point, 3 runs (12 atoms): from 8 s (36 k-points, spin-polarised, light settings) to 38 s (27 k-points, spin-polarised) on 4 vCPUs (Intel Xeon), summing to 57 s.", "r²SCAN+rVV10 relaxation (12 atoms, 98 k-points, 7 steps): 10 s on 16 vCPUs (AMD EPYC).", "r²SCAN+rVV10 relaxation (12 atoms, 144 k-points, 5 steps): 32 s on 4 vCPUs (Intel Xeon 6975P-C).", "r²SCAN+rVV10 single point with band energies, 4 runs (12 atoms, 98 k-points): from 14 s (bands at 11 k-points) to 20 s (bands at 57 k-points) on 4 vCPUs, summing to 73 s.", "r²SCAN+rVV10 single point with band energies (12 atoms, 98 k-points, bands at 234 k-points): 19 s on 16 vCPUs (Intel Xeon).", "r²SCAN+rVV10 single point with density of states (12 atoms, 98 k-points, 784-point k-mesh for the density of states): 55 s on 4 vCPUs (Intel Xeon 6975P-C).", "r²SCAN+rVV10+SOC single point with density of states (12 atoms, 98 k-points, 784-point k-mesh for the density of states): 31 s on 16 vCPUs (AMD EPYC).", "r²SCAN+rVV10+SOC single point with band energies (12 atoms, 98 k-points, bands at 9 k-points): 13 s on 16 vCPUs (AMD EPYC).", "Together these used 34 vCPU-minutes."]}}